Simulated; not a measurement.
{"formula": "CaCuP", "space_group": "P6_3/mmc", "property": "point defect", "of": {"defect": "S on P's site"}, "method": {"name": "r²SCAN supercell at one k-point, searched from several starting structures in PBEsol, corrected for its size, and set against HSE06's band edges", "program": "VASP 6.6.1, with our DFT code for the band edges and the permittivity, and pydefect 0.10.1 for the correction", "known_error": "Twenty donors' levels were 0.15 eV from measured ones on average, but the seven deeper than 0.1 eV were 0.4 off and the worst 1.4; formation energies were 0.5 eV off for Schottky and Frenkel pairs, nearly all in halides, and a like calculation of neutral oxygen vacancies was 0.8 eV off; those tests had no host whose gap r²SCAN closes."}, "notes": ["Charges from +1 to −1 were calculated, in a supercell of 48 atoms whose images lie 10.5 Å apart. There, at one mean-value k-point, away from Γ, VASP relaxed eight defect structures with PBEsol, and then, with r²SCAN, the best at each charge that the defect held. A relaxation stops, often at its first step in the second functional, once it is predicted to gain under 4 meV more in the first or 8 meV in the second, and that gain is counted. One that runs out of steps may have up to 50 meV left. The size correction (after Kumagai and Oba) uses a static permittivity of 16.1 to 19.3 by axis, from our DFT code's perturbation theory with r²SCAN. That functional gives this crystal next to no gap, so the permittivity is a rough one, from a coarse k-mesh that avoids the points of high symmetry, and with the response to a field in HSE06."], "caution": "Some of these results are doubtful; see the notes after them.", "structure": {"cell": {"a": 4.01, "c": 7.895}, "sites": [["Ca", "2a", 0, 0, 0], ["Cu", "2c", "1/3", "2/3", 0.25], ["P", "2d", "1/3", "2/3", 0.75]], "relaxed_in": "r²SCAN", "starting_structure": "a calculated one from the Materials Project"}, "values": {"host_band_gap_eV": 0.41, "stable_charges": [1, 0], "transition_levels": [{"charges": "+1/0", "above_valence_band_eV": 0.38, "below_conduction_band_eV": 0.03, "kind": "shallow donor"}], "formation_energy_with_fermi_level_at_valence_band_top_eV": {"+1": 1.72, "0": 2.1}, "formation_energy_with_fermi_level_in_mid_gap_eV": 1.93, "growth_for_these_energies": {"favours_the_defect": "most", "chemical_potentials_from_elements_at_0_K_eV": {"S": -2.54, "P": -0.6}, "in_equilibrium_with": ["elemental Cu", "solid CaS from the Materials Project"]}}, "ground_state": {"method": "r²SCAN", "program": "our DFT code", "energy_above_hull_meV_per_atom": 0, "magnetic_order": "none"}, "notes_on_the_results": {"notes": ["Aligned by the mean electrostatic potential, HSE06's valence-band top lies 0.32 eV below r²SCAN's, and its conduction-band bottom 0.12 eV above r²SCAN's, whose bands overlap by 0.03 eV with the supercell's settings. Since its bands meet or nearly do, r²SCAN's edges needn't be the same states as HSE06's, so whatever rests on them is rough. Unless it is said below, a deep level stays put while those edges move, so its depth changes by that edge's shift.", "The level (+1/0) is shallow: no deeper state of its electron was found by a search that began in PBEsol, and a hydrogen-like model with a calculated band mass of 0.75 free-electron masses binds it by roughly 0.035 eV.", "At a charge of +1, it has 3 Cu at 2.37 Å and 6 Ca at 3.08 Å, where P had 3 Cu at 2.32 Å and 6 Ca at 3.04 Å.", "At a charge of −1 the extra electrons spread widely from each of the search's usual starting structures that settled in PBEsol, whose conduction band lies too low. So four distorted starting structures were relaxed again at a k-point where that band lies 0.12 eV higher. None gave a settled structure with those electrons localised in the gap. A DX centre isn't ruled out.", "With so narrow a gap in r²SCAN the bands are far from parabolic, so the band mass is rough, and so is a shallow level's depth. Only the nearest neighbours are listed, so longer bonds may be left out.", "The remaining notes are on the crystal's structure and ground state.", "The ground state's bands, in r²SCAN, touch or overlap only slightly, and that functional can close a real gap."]}, "run_times": {"this_property": ["Our DFT code, r²SCAN single point (6 atoms, 108 k-points): 5 s on 4 vCPUs (AMD EPYC).", "Our DFT code, HSE06 single point with band energies (6 atoms, 196 k-points, bands at 2 k-points): 32 s on 16 vCPUs (AMD EPYC).", "Our DFT code, r²SCAN single point with band energies (6 atoms, 196 k-points, bands at 4 k-points): 7 s on 4 vCPUs (AMD EPYC).", "Our DFT code, r²SCAN DFPT permittivity and Born charges with their ground state (6 atoms, 108 k-points): 2.4 min on 4 vCPUs (AMD EPYC).", "Our DFT code, HSE06 DFPT permittivity and Born charges with their ground state (6 atoms, 108 k-points): 12 min on 16 vCPUs (AMD EPYC).", "Our DFT code, r²SCAN DFPT Γ-point phonons with their ground state (6 atoms, 108 k-points): 7.9 min on 4 vCPUs (AMD EPYC).", "pydefect, finite-size charge corrections, 7 runs: 1 to 3 s each on 4 vCPUs, summing to 14 s.", "Its runs, timed or not, include those on the perfect crystal, and any on an element, but not those behind its hull of competing phases."]}}